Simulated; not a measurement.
{"formula": "Ga2S3", "space_group": "Cm", "property": "band gap's change with temperature", "method": {"name": "the non-adiabatic theory of Allen, Heine and Cardona, with r²SCAN's electrons and harmonic phonons from displaced atoms in a supercell, and a learned potential's thermal expansion", "program": "VASP 6.6.1, with our DFT code for the Born charges, the electronic permittivity and the expansion's effect on the gap; UPET 0.3.1 for the learned potentials; phonopy 4.13.0 to test the phonons; and our own scripts for the force constants, the longest polar waves, Fröhlich's estimate and the expansion", "known_error": "In our tests on tetrahedral group IV, III–V and II–VI semiconductors, 12 slopes near 300 K were typically 12% off measurement, mostly too gentle, and 15 zero-point shifts 40% off (most against the values in Miglio et al., arXiv:2011.12765), mostly too large in size, but other crystals may err far more: in LiH the method missed nearly all of the gap's measured fall from 0 to 300 K."}, "notes": ["Each shift, and each change of the cell, is from the static crystal, whose atoms are at rest. A band edge's shift is positive upward in energy. The edges' wave vectors are the ground state's, and a real or warm crystal may order its valleys otherwise. Excitons, spin–orbit coupling and the phonons' anharmonicity are left out.", "The thermal expansion is by the quasi-harmonic approximation to first order, in the learned potential PET-OMAD, on a structure that the potential relaxed and DFT didn't. Its strains are put on the cell that is given, and DFT gives their effect on the gap.", "Such potentials' expansions are typically 10 to 20% off measurement, and sometimes far more, and they often err on which axis expands more.", "The phonons were calculated in one supercell, of 80 atoms and with one wave vector for its electrons, and interpolated to a mesh of 20×20×8, with a correction for longer polar waves.", "A broadening of the levels by 20 meV leaves the polar phonons' part of the slope unsure by about 20%, and usually too steep.", "The interpolation has the atoms' dipoles but not their quadrupoles, which overstates the piezoelectric coupling to sound, and can steepen the gap's fall by a few hundredths of a meV/K.", "The vibrations are calculated without rVV10, in the cell that was relaxed with it.", "Fröhlich's binding, αħω, is what the field of the polar phonons alone would give a carrier at its band edge, and is only for comparison. Its mass is the square of the mean of √m over directions and over the edge's bands, a polar phonon's energy from the edge.", "The gap at 300 K is the ground state's gap plus the shift, so it has that gap's error.", "The remaining notes are on the crystal's structure and ground state.", "The gap in r²SCAN+rVV10 is typically 20 to 30% too narrow, by our tests."], "caution": "The crystal's structure or ground state is in some doubt; see the notes after the results.", "values": {"slope_at_300_K_meV_per_K": -1.04, "zero_point_shift_meV": -207, "shift_at_300_K_meV": -424, "change_from_0_to_300_K_meV": -217, "band_gap_at_300_K_in_r²SCAN+rVV10_eV": 1.54, "by_vibrations_at_a_fixed_lattice": {"slope_at_300_K_meV_per_K": -0.98, "zero_point_shift_meV": -197, "shift_at_300_K_meV": -403}, "by_thermal_expansion": {"slope_at_300_K_meV_per_K": -0.06, "zero_point_shift_meV": -10, "shift_at_300_K_meV": -21}, "valence_edge_at_a_fixed_lattice": {"at": "Γ", "slope_at_300_K_meV_per_K": 0.5, "zero_point_shift_meV": 106, "shift_at_300_K_meV": 211}, "conduction_edge_at_a_fixed_lattice": {"at": "Γ", "slope_at_300_K_meV_per_K": -0.48, "zero_point_shift_meV": -91, "shift_at_300_K_meV": -192}, "frohlich_coupling": {"hole": 2.2, "electron": 0.98}, "frohlich_binding_meV": {"hole": 78, "electron": 33}, "frohlich_mass_m_e": {"hole": 2.3, "electron": 0.37}, "mean_electronic_permittivity": 4.9, "mean_static_permittivity": 8.1, "mean_polar_phonon_meV": 33, "mean_phonon_meV": 29, "rms_displacement_along_one_axis_pm": {"S": {"0 K": 5.3, "300 K": 11.1}, "Ga": {"0 K": 4.5, "300 K": 10.6}}, "volume_change_in_a_learned_potential_percent": {"0 K": 0.47, "300 K": 0.86}, "axes_change_at_300_K_in_a_learned_potential_percent": {"a": 0.17, "b": 0.55, "c": 0.29}}, "measured": ["Measured on Ga2S3 (Cc): band gap 3.2 eV.", "Measured on Ga2S3 (γ, F-43m): electronic permittivity 5.8 (298 K, infrared reflectivity).", "Measured on Ga2S3 (γ, F-43m): static permittivity 7.5 (298 K, infrared reflectivity)."], "structure": {"cell": {"a": 15.758, "b": 3.666, "c": 8.907, "beta": 114.42}, "sites": [["Ga", "2a", 0, 0, 0], ["Ga", "2a", 0.0603, 0, 0.418], ["Ga", "2a", 0.296, 0, 0.6751], ["Ga", "2a", 0.6419, 0, 0.8133], ["S", "2a", 0.1999, 0, 0.4146], ["S", "2a", 0.2399, 0, 0.8783], ["S", "2a", 0.5289, 0, 0.5553], ["S", "2a", 0.5967, 0, 0.0264], ["S", "2a", 0.8942, 0, 0.7275], ["S", "2a", 0.9368, 0, 0.1767]], "relaxed_in": "r²SCAN+rVV10", "starting_structure": "a calculated one from the Alexandria database"}, "ground_state": {"method": "r²SCAN+rVV10", "program": "our DFT code", "energy_above_hull_meV_per_atom": 21, "band_gap_eV": 1.96, "magnetic_order": "none"}, "notes_on_the_results": {"notes": ["A second learned potential, PET-MAD, gives its own expansion, likewise of a structure that it relaxed, which moves the gap by −9 meV at 0 K and −7 meV at 300 K, with a slope of −0.011 meV/K.", "Halving that mesh moves the shifts at 0 and 300 K by 23 and 2 meV, and the slope by 0.12 meV/K.", "In VASP's runs for the vibrations, the gap between the wave vectors of the ground state's edges is 2.00 eV before any shift.", "The remaining notes are on the crystal's structure and ground state.", "The crystal lies 21 meV per atom above another structure of this formula, a measured one (COD 8101056) in space group Cc."]}, "run_times": {"this_property": ["Our DFT code, r²SCAN single point (10 atoms, 81 k-points): 12 s on 4 vCPUs (AMD EPYC).", "Our DFT code, r²SCAN DFPT permittivity and Born charges with their ground state (10 atoms, 81 k-points, further k-points of its own for the field's response): 31 s on 16 vCPUs (AMD EPYC).", "The learned potential PET-OMAD, relaxation, and quasi-harmonic phonons in supercells (10-atom unit cell): 2.1 min on 4 vCPUs (AMD EPYC).", "Our DFT code, r²SCAN+rVV10 single point, 7 runs (10 atoms, 160 k-points): 24 to 42 s each on 4 vCPUs (Intel Xeon), summing to 3.4 min.", "Our DFT code, r²SCAN+rVV10 single point with band energies, 5 runs (10 atoms, bands at 57 k-points): from 5 s (48 k-points) to 7 s (60 k-points) on 16 vCPUs, summing to 28 s.", "Our DFT code, r²SCAN+rVV10 single point with band energies, 5 runs (10 atoms): from 6 s (60 k-points, bands at 5 k-points) to 24 s (48 k-points, bands at 45 k-points) on 4 vCPUs, summing to 72 s.", "The learned potential PET-MAD, relaxation, and quasi-harmonic phonons in supercells (10-atom unit cell): 2.5 min on 4 vCPUs (AMD EPYC)."]}}